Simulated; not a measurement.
{"formula": "YbSn", "space_group": "P4/mmm", "property": "surface energy and work function", "of": {"face": "(1 0 1)", "termination": "YbSn, with YbSn at 2.72 Å beneath it as cut"}, "method": {"name": "r²SCAN on a slab", "program": "dft", "known_error": "In our r²SCAN tests, work functions were 0.2 eV too low on average and up to 0.7 (37 faces of 16 crystals), and five elements' mean surface energies within 21% of measurement; compounds' are untested."}, "notes": ["The surface stress is rough: in our test on one face of a metal, it went from 0.8 to 1.9 N/m with the mesh and the thickness.", "The cut breaks 20.6 Yb–Sn (3.29 Å), 5.2 Sn–Sn (3.46 Å) and 5.2 Yb–Yb (3.46 Å) bonds per nm², for the two new faces together.", "The slab is bare and stoichiometric. A learned potential (PET-OMat) chose its cut and starting positions, from which r²SCAN relaxed it. A reconstruction may have been missed, and no other thickness was tried.", "The values leave out spin–orbit coupling.", "The remaining notes are on the crystal's structure and ground state.", "A real form can lie above another if it is made at high pressure or temperature. DFT can also misrank two forms, as r²SCAN puts rutile above anatase, and hcp Co above bcc.", "r²SCAN binds trivalent Yb too weakly, by about 0.6 eV for each Yb atom beyond its usual error, and divalent YbCl₂ by 0.4, in our tests against measurement. It also puts Yb's filled 4f levels too high, which narrows the gap of a compound of divalent Yb or closes it."], "caution": "The crystal's structure or ground state is in some doubt; see the notes after the results.", "structure": {"cell": {"a": 3.461, "c": 4.408}, "sites": [["Yb", "1a", 0, 0, 0], ["Sn", "1d", 0.5, 0.5, 0.5]], "relaxed_in": "r²SCAN", "starting_structure": "a measured one from the Crystallography Open Database", "slab": {"atoms": 12, "thickness_A": 16.3, "surface_cell": {"a": 3.46, "b": 5.6, "gamma": 90.0}}}, "values": {"surface_energy_J_per_m2": 0.71, "work_function_eV": 3.75, "tensile_surface_stress_averaged_over_directions_N_per_m": 1.2, "outer_atoms_move_out_from_slab_middle_A": {"Sn": 0.07, "Yb": -0.04}}, "ground_state": {"method": "r²SCAN", "program": "dft", "energy_above_hull_meV_per_atom": 13, "magnetic_order": "none"}, "notes_on_the_results": {"notes": ["The remaining notes are on the crystal's structure and ground state.", "The crystal lies 13 meV per atom above another structure of this formula, one built by analogy with a form of CaSn, in space group Cmcm.", "Spin–orbit coupling takes the ground state's density of states at the Fermi level from 0.61 to 0.91 per eV per atom. So large a change may come from a sharp peak, and is then unreliable."]}, "run_times": {"this_property": ["The learned potential PET-OMat, first guess at the structure, which DFT may not use (2 atoms): 9 s on 4 vCPUs (AMD EPYC).", "The learned potential PET-OMat, screening and relaxations of candidate slabs, 3 runs (at most 112 atoms): from 23 s (1 face) to 77 s (12 faces) on 16 vCPUs (AMD EPYC), summing to 2.1 min.", "r²SCAN relaxation in a fixed cell, 3 runs (cell with vacuum): from 27 s (12 atoms, 77 k-points, 6 steps) to 56 s (16 atoms, 66 k-points, 5 steps) on 16 vCPUs (Intel Xeon), summing to 2.2 min.", "r²SCAN relaxation in a fixed cell (8 atoms, 121 k-points, cell with vacuum, 3 steps): 31 s on 4 vCPUs (Intel Xeon).", "r²SCAN single point, 3 runs (cell with vacuum): from 40 s (12 atoms, 160 k-points) to 65 s (20 atoms, 100 k-points) on 16 vCPUs (Intel Xeon), summing to 2.4 min.", "r²SCAN single point, 5 runs: from 13 s (2 atoms, 3,840 k-points) to 84 s (8 atoms, 256 k-points, cell with vacuum) on 4 vCPUs (Intel Xeon), summing to 3.7 min.", "Together these used 2.1 vCPU-hours.", "These runs were for 4 cuts of its faces together."]}}